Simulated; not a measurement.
{"formula": "SrHg2O2Cl2", "space_group": "P2_1/c", "property": "point defect", "of": {"defect": "Ni on Hg's site", "site": ["Hg", "4e", 0.233, 0.5629, 0.6051]}, "method": {"name": "r²SCAN supercell at one k-point, searched from several starting structures in PBEsol, corrected for its size, and set against HSE06's band edges", "program": "VASP 6.6.1, with our DFT code for the band edges and the permittivity, and pydefect 0.10.1 for the correction", "known_error": "Twenty-nine levels of Ti to Cu, nearly all in tetrahedral semiconductors, were 0.2 eV from measured ones on average, but both in gaps of over 3.5 eV were 0.8 too high; formation energies were 0.5 eV off for Schottky and Frenkel pairs, nearly all in halides, and a like calculation of neutral oxygen vacancies was 0.8 eV off."}, "notes": ["The band edges are HSE06's, by our DFT code, 3.1 eV apart. Aligned by the mean electrostatic potential, HSE06's valence-band top lies 0.58 eV below r²SCAN's, and its conduction-band bottom 0.34 eV above r²SCAN's, whose gap is 2.16 eV with the supercell's settings. These values leave out spin–orbit coupling, which narrows the ground state's gap by 0.03 eV. Unless it is said below, a deep level stays put while those edges move, so its depth changes by that edge's shift.", "An electron that might trap itself beside it wasn't sought. Only the nearest neighbours are listed, so longer bonds may be left out.", "The remaining notes are on the crystal's structure and ground state.", "The gap in r²SCAN is typically 20 to 30% too narrow, by our tests."], "caution": "Some of these results are doubtful; see the notes after them.", "structure": {"cell": {"a": 8.297, "b": 7.103, "c": 11.597, "beta": 122.32}, "sites": [["Sr", "4e", 0.1523, 0.1236, 0.3752], ["Hg", "4e", 0.233, 0.5629, 0.6051], ["Hg", "4e", 0.397, 0.6696, 0.3658], ["O", "4e", 0.1522, 0.6827, 0.7288], ["O", "4e", 0.3266, 0.0767, 0.9972], ["Cl", "4e", 0.0924, 0.1777, 0.6273], ["Cl", "4e", 0.4572, 0.6024, 0.1137]], "relaxed_in": "r²SCAN", "starting_structure": "a calculated one from the Materials Project"}, "values": {"stable_charges": null, "transition_levels": null, "formation_energy_with_fermi_level_at_valence_band_top_eV": null, "formation_energy_with_fermi_level_in_mid_gap_eV": null}, "ground_state": {"method": "r²SCAN", "program": "our DFT code", "energy_above_hull_meV_per_atom": 0, "magnetic_order": "none"}, "notes_on_the_results": {"notes": ["Charges from +4 to −4 were calculated, in a supercell of 56 atoms whose images lie 10.9 Å apart. There, at one mean-value k-point, away from Γ, VASP relaxed 49 defect structures with PBEsol, and then, with r²SCAN, the best at each charge that the defect held. A relaxation stops, often at its first step in the second functional, once it is predicted to gain under 4 meV more in the first or 8 meV in the second, and that gain is counted. One that runs out of steps may have up to 50 meV left. The size correction (after Kumagai and Oba) uses a static permittivity of 9.7 to 10.9 by axis. Of two sites it is on the one that is lowest at a charge of 0, by 0.33 eV in PBEsol. Its other charges were started only there, and on another site its levels may differ.", "The defect's levels aren't settled, since at a charge of −2 a run didn't finish or didn't settle.", "The study goes on without counting those runs of the defect, so none of the numbers below is settled. As the Fermi level rises through the gap, the defect's charge goes from +2 to +1, then 0, then −1. (+2/+1) lies 0.39 eV above the valence-band top and 2.69 eV below the conduction-band bottom. (+1/0) lies 1.10 eV above the valence-band top and 1.98 eV below the conduction-band bottom. (0/−1) lies 2.91 eV above the valence-band top and 0.17 eV below the conduction-band bottom.", "At a charge of 0, with two unpaired electrons and 83% of the atoms' spin on one Ni, it has 2 O at 1.86 Å and 1 Cl at 2.40 Å, where Hg had 2 O at 2.06 Å, and lies 0.3 Å off the site. At a charge of −1, with one unpaired electron and 77% of the atoms' spin on one Ni, it has 2 O at 1.81 Å, where Hg had 2 O at 2.06 Å. At a charge of +1, with one unpaired electron and 75% of the atoms' spin on one Ni, it has 2 O at 1.80 Å and 2 Cl at 2.24 to 2.28 Å, where Hg had 2 O at 2.06 Å, and 2 Cl atoms have moved 0.7 to 0.8 Å towards the defect's site. At a charge of +2, with two unpaired electrons and 55% of the atoms' spin on one Ni, it has 2 O at 1.83 Å and 4 Cl at 2.40 to 2.47 Å, where Hg had 2 O at 2.06 Å, and 2 Cl atoms have moved 0.7 to 0.9 Å towards the defect's site.", "Formation energy, not settled: 1.28 eV with the Fermi level in mid-gap (−0.21 eV at the valence-band top and 1.10 eV at the conduction-band bottom), with chemical potentials, counted from the elements at 0 K, of −1.40 eV for Ni and 0.00 eV for Hg, in equilibrium with elemental Hg, solid SrCl₂ from the Materials Project and solid Ni₇O₈ from our own calculations. By these energies the crystal can't form from Cl₂ and O₂ at 1000 K and 1 bar (−1.20 eV for Cl and −1.10 eV for O), so the growth that needs the least of those gases is taken, whether or not it is the best. Where the energy is below zero, the defect would form until it had moved the Fermi level.", "At a charge of +1 the defect can capture an electron from the conduction-band bottom, which frees 1.98 eV. Its luminescence isn't settled, since its levels aren't, so these numbers are only for information. The atoms then move, by 7.0 amu^½ Å in mass-weighted distance, and give 1.10 eV to phonons, so the emission peaks at 0.88 eV. Of that relaxation, 0.27 eV is the correction for the cell's size, mostly for the ions' polarisation beyond it. The motion and its forces are only those within the cell. By the forces that set off that motion, the phonons' mean energy is 44 meV, and so the Huang–Rhys factor is 25. That makes the band 0.52 eV wide at half its height in the cold, and 0.62 eV at 300 K. The two states' parabolas cross 0.17 eV up, which is the classical barrier to capture without light. Any error in HSE06's gap passes into these energies.", "At a charge of +4 and −2 at least one starting structure didn't settle, or rearranged the whole cell, and is left out. Where Ni has a partly filled d or f shell, its levels are less sure, since r²SCAN misplaces such a shell. The spin isn't settled, since with four unpaired electrons the charge of +2 lies only about 0.07 eV higher than with two."]}, "run_times": {"this_property": ["Our DFT code, r²SCAN single point (28 atoms, 18 k-points): 21 s on 4 vCPUs (Intel Xeon).", "Our DFT code, HSE06 single point with band energies (28 atoms, 18 k-points, bands at 1 k-point): 3.6 min on 32 vCPUs (Intel Xeon).", "Our DFT code, r²SCAN single point with band energies (28 atoms, 36 k-points, bands at 4 k-points): 13 s on 16 vCPUs (AMD EPYC).", "Our DFT code, r²SCAN DFPT Γ-point phonons, permittivity and Born charges with their ground state (28 atoms, 36 k-points, further k-points of its own for the field's response): 4.4 min on 16 vCPUs (Intel Xeon).", "pydefect, finite-size charge corrections, 55 runs: 2 to 3 s each on 4 vCPUs, summing to 2.0 min.", "Its runs, timed or not, include those on the perfect crystal, and any on an element, but not those behind its hull of competing phases."]}}